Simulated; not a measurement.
{"formula": "YZr2", "space_group": "Cmcm", "property": "orbital make-up of the electronic states", "method": {"name": "r²SCAN, with Löwdin's projections of the states", "program": "our DFT code", "known_error": "In our tests on 61 crystals, our DFT code and VASP agreed within 0.05 eV on a centre and 1 point on a share nine times in ten, but another choice of orbitals often changes a share by 10 to 60% of itself, and typically moves a centre by 0.1 eV, or by 0.3 for an early metal's d and 0.7 for a metal's p."}, "notes": ["Our DFT code projects the states on free atoms' orbitals, made orthogonal by Löwdin's method, and our own script averages over energy, so counts and shares are approximate.", "A shell's centre is the mean energy of the middle 80% of its filled states, over all its element's atoms, and its marks are the means around their 10% and 90% points. Its count includes its share of the bonds, so a formally empty shell has one too.", "Energies are from the Fermi level, and states are counted down to −17 eV. A shell may have gaps between its marks, so its centre is a mean and needn't be a level. Weight in a distant band can pull a mark far out, and the centre too.", "Densities of states are of both spins, and are converged to about 5%, except beside narrow peaks and in dips. Those at the Fermi level are averaged over about 0.1 eV, so beside a steep edge they take in its tail.", "The rest of the states lies in shells that aren't named, such as most elements' outer s, or in no orbital, as between the atoms. Most metals' empty p shells aren't projected on, so their neighbours' counts and shares take in part of that weight.", "The d shell of Y is wide enough to take in part of the neighbours' states, so its weight in the filled states and at the Fermi level can be too high."], "structure": {"cell": {"a": 3.337, "b": 17.835, "c": 5.285}, "sites": [["Y", "4c", 0, 0.0579, 0.25], ["Zr", "4c", 0, 0.3745, 0.25], ["Zr", "4c", 0, 0.7248, 0.25]], "relaxed_in": "r²SCAN", "starting_structure": "a calculated one from the Open Quantum Materials Database"}, "values": {"filled_shells": {"Y 4d": {"electrons_per_atom": 2.2, "centre_eV": -1.09, "lower_mark_eV": -2.3, "upper_mark_eV": -0.2}, "Zr 4d": {"electrons_per_atom": 3.0, "centre_eV": -1.22, "lower_mark_eV": -2.4, "upper_mark_eV": -0.3}}, "states_at_the_fermi_level_per_eV_per_atom": 0.87, "mean_states_per_eV_per_atom_in_ranges_from_the_fermi_level": {"−1.5 to 0 eV": 1.29, "−0.3 to 0 eV": 1.33, "0 to 0.3 eV": 0.76, "0 to 1.5 eV": 1.4}, "shares_at_the_fermi_level_percent": {"Zr 4d": 52, "Y 4d": 35, "the rest": 13}, "states_at_the_fermi_level_per_eV_per_atom_of_its_element": {"Y 4d": 0.92, "Zr 4d": 0.68}}, "ground_state": {"method": "r²SCAN", "program": "our DFT code", "energy_above_hull_meV_per_atom": 74, "magnetic_order": "none"}, "notes_on_the_results": {"notes": ["Within 1.5 eV of the Fermi level the density of states, per eV and atom and averaged over about 0.1 eV, is highest (2.23) at +1.25 eV. Within 1.5 eV of the Fermi level it is lowest (0.71) at +0.10 eV."]}, "run_times": {"this_property": ["Our DFT code, r²SCAN single point with density of states (6 atoms, 847 k-points, 5,200-point k-mesh for the density of states): 33 s on 16 vCPUs (AMD EPYC)."]}}